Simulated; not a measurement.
{"formula": "RbCuPdF5", "space_group": "Imma", "property": "effective masses", "method": {"name": "r²SCAN without spin–orbit coupling or phonons, as the bare bands' conductivity masses, averaged over each edge's carriers at 300 K", "program": "The DFT code and BoltzTraP2 26.3.1", "known_error": "Our tests don't cover masses that fail their checks, or that are from a gap under 0.1 eV."}, "notes": ["The remaining notes are on the crystal's structure and ground state.", "r²SCAN can choose the wrong magnetic order, or give one to a crystal that really has none."], "caution": "Some of these results are doubtful; see the notes after them.", "values": {"electron_mass_mₑ": null, "hole_mass_mₑ": null}, "structure": {"cell": {"a": 6.301, "b": 7.245, "c": 10.88}, "sites": [["Rb", "4e", 0, 0.25, 0.5807], ["Cu", "4a", 0, 0, 0], ["Pd", "4c", 0.25, 0.25, 0.25], ["F", "4e", 0, 0.25, 0.9446], ["F", "16j", 0.2444, 0.0584, 0.1208]], "relaxed_in": "r²SCAN", "starting_structure": "a calculated one from the Materials Cloud three-dimensional crystals database, as copied in the data set Massive Atomic Diversity"}, "ground_state": {"method": "r²SCAN", "program": "dft", "energy_above_hull_meV_per_atom": 16, "magnetic_order": "antiferromagnetic"}, "notes_on_the_results": {"notes": ["Carrier masses, by BoltzTraP2 on the DFT code's bands in r²SCAN without spin–orbit coupling, whose gap is 0.06 eV. They are averaged over the carriers in all of a band edge's valleys at 300 K, with one relaxation time, and over magnetic domains. The figures in these notes are only a guide, and aren't given as values.", "Electrons: 9.53 mₑ along c, 29.1 along b and 29.7 along a, with a harmonic mean of 17.3. Their density-of-states mass, with all bands and valleys, is 10.3 mₑ. At the edge's own wavevector, the next band of its spin lies 0.09 eV higher. Among the states within 0.1 eV of the edge, that vertical distance falls to zero.", "Holes: 0.42 mₑ along a, 4.98 along c and 8.82 along b, with a harmonic mean of 1.11. Their density-of-states mass, with all bands and valleys, is 2.30 mₑ. At the edge's own wavevector, the next band of its spin lies 0.73 eV lower. Among the states within 0.1 eV of the edge, that vertical distance falls to about 0.64 eV.", "The magnetic cell is twice as large as the crystal's primitive cell. That folds the bands, so the next band can be the same one, brought from another wavevector.", "With a gap under 0.1 eV the masses are unsure, since a slight error in the levels could close it, or change a light mass greatly.", "The remaining notes are on the crystal's structure and ground state.", "Without a U, the gap in r²SCAN of a compound with moments on an open d shell can be several times too narrow."]}, "run_times": {"this_property": ["r²SCAN single point with band energies, 5 runs (32 atoms, 192 k-points, spin-polarised): from 90 s (bands at 39 k-points) to 6.2 min (bands at 320 k-points) on 16 vCPUs (AMD EPYC), summing to 17 min.", "BoltzTraP2, band interpolation and Boltzmann transport (32 atoms, 6 bands, 525 irreducible k-points): 10 s on 4 vCPUs (AMD EPYC).", "Together these used 4.5 vCPU-hours."]}}